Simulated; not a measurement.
{"formula": "Ce3BeCrS7", "space_group": "P6_3", "property": "dielectric response", "method": {"name": "r²SCAN+U (U = 1 eV on Ce and 1 eV on Cr) finite displacements for the vibrations and the Born charges, by forces and Berry phases, and PBEsol+U (U = 4 eV on Ce and 2.8 eV on Cr) perturbation theory for the electronic permittivity, at 0 K, in its magnetic order and averaged over that order's domains", "program": "dft", "known_error": "In our tests on magnetic insulators, nearly all with a U, PBEsol's electronic permittivity on its own structures was typically 17% above the measured one (17 crystals, whose mean errors ran from 5 to 40%), and in CrN, where it stood in as it does here, both permittivities were about 35% above those of one measured film."}, "notes": ["The indices and the reflectance, at normal incidence, hold well below the gap and above the vibrations, and the polarisability is by Clausius and Mossotti's relation. A single permittivity is a mean over directions, and the single index and the reflectance follow from the mean electronic permittivity. The principal indices are listed lowest first, and the birefringence is their spread.", "Tensors have x along a and y in the plane of a and b, and a Born tensor is that of the atom at its site's listed position, with a row for each direction of the field. An element's sites are numbered in the structure's order.", "The listed frequencies are harmonic, at Γ and transverse, with each degenerate set given once. Stability away from Γ wasn't calculated.", "The static permittivity is for a cell that keeps its shape, so it leaves out any part from a piezoelectric strain.", "The remaining notes are on the crystal's structure and ground state.", "r²SCAN leaves the 4f electron of trivalent Ce at the Fermi level, which can make an insulator a metal. A partly filled 4f shell has several states in r²SCAN, and a calculation can end in one that is up to 0.1 eV per atom above the lowest.", "Beside the open 4f shell of trivalent Ce, Eu or Yb, the gap in r²SCAN usually opens at the 4f levels, and was 4 to 8 times too narrow in our tests on five oxides.", "r²SCAN can choose the wrong magnetic order, or give one to a crystal that really has none."], "caution": "Some of these results are doubtful; see the notes after them.", "structure": {"cell": {"a": 10.032, "c": 5.989}, "sites": [["Ce", "6c", 0.1442, 0.3905, 0], ["Be", "2b", "1/3", "2/3", 0.4126], ["Cr", "2a", 0, 0, 0.309], ["S", "2b", "1/3", "2/3", 0.7639], ["S", "6c", 0.0829, 0.2185, 0.5622], ["S", "6c", 0.1093, 0.5889, 0.2836]], "relaxed_in": "r²SCAN", "starting_structure": "a calculated one from the Materials Project"}, "values": {"static_permittivity": 17.9, "electronic_permittivity": 8.06, "ionic_permittivity": 9.84, "refractive_index": 2.84, "principal_refractive_indices": [2.811, 2.811, 2.896], "birefringence": 0.085, "reflectance_below_the_gap": 0.229, "electronic_polarisability_Å3_per_formula_unit": 44.1, "static_permittivity_tensor": [[17.3, 0, 0], [0, 17.3, 0], [0, 0, 19.2]], "electronic_permittivity_tensor": [[7.9, 0, 0], [0, 7.9, 0], [0, 0, 8.38]], "born_charges_e": [{"site": "Ce", "mean": 4.26, "tensor": [[3.82, -0.19, 0.38], [-0.03, 5.19, 0.69], [0.52, 0.28, 3.77]]}, {"site": "Be", "mean": 1.74, "tensor": [[1.55, 0.06, 0], [-0.06, 1.55, 0], [0, 0, 2.12]]}, {"site": "Cr", "mean": 2.21, "tensor": [[1.44, 0.04, 0], [-0.04, 1.44, 0], [0, 0, 3.75]]}, {"site": "S1", "mean": -2.44, "tensor": [[-2.38, 0.05, 0], [-0.05, -2.38, 0], [0, 0, -2.57]]}, {"site": "S2", "mean": -2.21, "tensor": [[-1.85, 0.04, 0.02], [-0.07, -2.07, -0.39], [-0.11, -0.21, -2.7]]}, {"site": "S3", "mean": -2.56, "tensor": [[-2.83, 0.3, 0.51], [0.34, -2.68, -0.15], [0.51, -0.17, -2.16]]}], "infrared_active_frequencies_cm-1": [57, 71, 80, 99, 127, 162, 163, 168, 186, 206, 211, 219, 234, 245, 257, 284, 294, 310, 320, 339, 472, 516], "permittivity_that_each_adds": [0.04, 0.1, 1.29, 0.49, 1.21, 0.29, 2.95, 0.33, 0.39, 0.05, 0.28, 0.11, 0.07, 0.28, 0.7, 0.63, 0.03, 0.03, 0.05, 0.05, 0.29, 0.17], "other_optical_frequencies_cm-1": [71, 75, 82, 89, 117, 142, 173, 183, 188, 200, 207, 217, 222, 224, 233, 255, 267, 279, 285, 308, 315, 329, 490, 524], "highest_polar_longitudinal_frequency_cm-1": 534}, "ground_state": {"method": "r²SCAN", "program": "dft", "energy_above_hull_meV_per_atom": 23, "magnetic_order": "ferrimagnetic", "kind_of_order_is_decided_in_this_method": false}, "notes_on_the_results": {"notes": ["In r²SCAN the gap is under 0.3 eV, so the crystal was relaxed again in r²SCAN+U, with a U of 1 eV on Ce and 1 eV on Cr. These results are for that crystal, and the structure that is given is the one from which it began. The new cell is 0.9% larger, and its gap on the k-mesh is 0.94 eV.", "Perturbation theory here doesn't take r²SCAN with spin, so the electronic permittivity is PBEsol+U's, on the same structure. HSE06 gave no electronic permittivity. The electrons did not reach self-consistency. So PBEsol stood in for HSE06, with a U of 4 eV on Ce and 2.8 eV on Cr. In our tests PBEsol+U's value was 8 to 34% above HSE06's in seven magnets, and 81% in one with a narrow gap, so it doesn't compare well with another crystal's in HSE06.", "Of the 9.84 that the ions add to the mean permittivity, 2.95 comes from the vibration at 163 cm⁻¹ (kinetic energy 68% S and 24% Ce), 1.29 from that at 80 cm⁻¹ (46% S, 29% Cr and 24% Ce) and 1.21 from that at 127 cm⁻¹ (44% S, 29% Ce and 27% Cr). The polar vibrations' mean frequency, weighted by what each adds and taken over inverse squares, is 136 cm⁻¹.", "The lowest optical vibration's kinetic energy is 81% Ce and 17% S, and the highest one's 90% Be.", "With so narrow a gap the electronic permittivity can be far off.", "A comparison in PBEsol, with a U of 4 eV on Ce and 2.8 eV on Cr, on the crystal relaxed again, gave no result. The electrons, or their response, did not reach self-consistency. That relaxation, and any run in PBEsol with phonons or Berry phases, count in this record's times, but not in its values.", "The remaining notes are on the crystal's structure and ground state.", "The magnetic order is undecided, since the lowest states are too close to rank with confidence.", "In its magnetic order, a distortion shifts atoms by up to 0.01 Å, which is averaged out in the structure that is given."]}, "run_times": {"this_property": ["r²SCAN+U single point, 4 runs (24 atoms, spin-polarised): from 1.7 min (9 k-points, light settings) to 27 min (24 k-points) on 4 vCPUs (Intel Xeon), summing to 36 min.", "r²SCAN+U single point (24 atoms, 72 k-points, spin-polarised): 2.7 min on 16 vCPUs (Intel Xeon).", "r²SCAN+U search for the lowest filling of the orbitals, 2 runs (24 atoms, 9 k-points, spin-polarised, light settings): 3.2 to 16 min each on 4 vCPUs (Intel Xeon).", "r²SCAN+U relaxation (24 atoms, 36 k-points, spin-polarised, 6 steps): 5.7 min on 16 vCPUs (AMD EPYC).", "r²SCAN+U single point with band energies, 3 runs (24 atoms, 72 k-points, spin-polarised): from 2.2 min (bands at 19 k-points) to 5.0 min (bands at 69 k-points) on 16 vCPUs (Intel Xeon), summing to 11 min.", "r²SCAN+U finite-difference Γ-point phonons with their ground state (24 atoms, 45 k-points, spin-polarised): 92 min on 16 vCPUs (AMD EPYC).", "r²SCAN+U single point with Berry-phase polarisation, 49 runs (24 atoms, 96 k-points, spin-polarised): 2.3 to 20 min each on 16 vCPUs, summing to 10 h.", "HSE06 single point, with its SCF unconverged, 2 runs (24 atoms, 18 k-points, spin-polarised): 2.8 to 6.1 min each on 16 vCPUs (Intel Xeon).", "PBEsol+U single point, with its SCF unconverged (24 atoms, 24 k-points, spin-polarised): 10 min on 16 vCPUs (Intel Xeon).", "PBEsol+U single point, 3 runs (24 atoms, spin-polarised): from 34 s (72 k-points) to 11 min (24 k-points) on 16 vCPUs, summing to 18 min.", "PBEsol+U single point, 5 runs (24 atoms, spin-polarised): from 53 s (9 k-points, light settings) to 3.0 min (24 k-points) on 4 vCPUs (Intel Xeon), summing to 7.6 min.", "PBEsol+U search for the lowest filling of the orbitals, 3 runs (24 atoms, 9 k-points, spin-polarised, light settings): 45 s to 14 min each on 4 vCPUs (Intel Xeon), summing to 16 min.", "PBEsol+U single point with band energies, 7 runs (24 atoms, spin-polarised): from 79 s (112 k-points, bands at 26 k-points) to 3.3 min (72 k-points, bands at 32 k-points) on 16 vCPUs, summing to 16 min.", "PBEsol+U DFPT permittivity and Born charges with their ground state (24 atoms, 45 k-points, 288-point k-mesh for the field's response in a reduced basis, spin-polarised): 16 min on 32 vCPUs (Intel Xeon).", "PBEsol+U relaxation, with its SCF unconverged (24 atoms, 24 k-points, spin-polarised, 2 steps): 2.0 min on 16 vCPUs (AMD EPYC).", "PBEsol+U relaxation (24 atoms, 24 k-points, spin-polarised, 9 steps): 24 min on 16 vCPUs (Intel Xeon).", "PBEsol+U DFPT Γ-point phonons, permittivity and Born charges with their ground state, with its SCF unconverged (24 atoms, 48 k-points, spin-polarised): 2.1 h on 32 vCPUs (Intel Xeon).", "PBEsol+U DFPT Γ-point phonons, permittivity and Born charges with their ground state, with its SCF unconverged (24 atoms, 48 k-points, spin-polarised): 42 min on 16 vCPUs (Intel Xeon).", "Together these used 307 vCPU-hours."]}}